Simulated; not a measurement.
{"film": "amorphous In–Ga–Zn oxide (In:Ga:Zn = 2:3:1)", "atoms_in_a_cell": {"In": 24, "Ga": 36, "Zn": 12, "O": 102}, "method": "Plane-wave PAW calculations in our DFT code, on periodic amorphous cells of about 72 metal atoms, which a learned potential quenched and r²SCAN relaxed. The other methods are single points there, and the nuclei are at rest. DD-PBE0 has 1/ε∞ of exact exchange, and HISS is a double range-separated hybrid. DD-RSH-CAM has Thomas and Fermi's range here, counting the d shells, which isn't fitted to ε(q) as the published method's is. In the gaps that share is 0.282 and that range 1.29 Å⁻¹, while for ε∞ DD-PBE0's share is 1.11 over r²SCAN's ε∞ of the cell. The structures are from the one k-point (¼, ¼, ¼), and the levels and masses from a 2×2×2 mesh that includes Γ. Permittivities are by perturbation theory, with the field on a shifted 2×2×2 mesh. The middle of the smooth cutoff is at 540 eV, or 510 in the hybrids and 570 in TASK, and the ageing's trials were at 330.", "film's_making": "The film is modelled by 8 cubic, periodic and stoichiometric cells of 174 atoms, with no surface and no hydrogen of their own. A learned potential cooled each from a melt, at 10 K/ps from 1,900 to 700 K, at no pressure. r²SCAN relaxed the cells to zero pressure, though a cube keeps a shear stress of about 1 GPa, and aged them: it put a vacancy (neutral, and +2) or a proton at each O, or a hydride beside each metal atom, relaxed, undid that and relaxed again, and kept any form that was over 0.04 eV lower with no O–O or metal–metal bond. A wider search can still find lower ones. A sputtered or ALD film isn't made so, and its structure may differ.", "definitions": "The gap is from the highest filled level to the lowest empty one. The former is a localised tail state, so it isn't a Tauc gap. An edge's zero is the electrostatic potential within 0.5 Å of the O nuclei, less the free atom's, as a mean. It depends on the PAW datasets, so only changes between films in one method mean anything. Those aren't band offsets, since the zero moves with O's neighbours, as a core level does. The mass is the mean of three at the conduction band's minimum, with no carriers. The ions' part is harmonic and at fixed strain, and one soft mode can raise it greatly, so a film's is its cells' median. A metal atom is bonded to each O within 2.65 Å for In, 2.4 for Ga and 2.5 for Zn. The number of atoms that a state is spread over is the inverse of the sum of their shares' squares. Bragg strength is the mean of the three largest |⟨exp(ik·r)⟩|², and crystal-like atoms are counted by Steinhardt's q₆, each for the more ordered of the cations and the anions. A cell that passed 0.35 or 25% was dropped.", "known_errors": "In one cell of InGaZnO₄, Γ alone gave gaps within 0.05 eV (1.1%) of this mesh's in r²SCAN, TASK, HSE06, PBE0, DD-RSH-CAM and G₀W₀, and finer meshes raised r²SCAN's ε∞ by 0.4%. G₀W₀'s gap there, at Γ, was 21% wider from HSE06 than from r²SCAN. Before any ageing, eight cells of InGaZnO₄ that were three times as large had mean gaps at Γ 11 ± 4% narrower in r²SCAN and 7 ± 2% in HSE06 than eight of this size (with standard errors). So the gap isn't converged in size, probably since a larger cell holds a deeper tail state. In r²SCAN those cells were 1.3 ± 0.8% denser, and their mean bonds 0.1 to 0.2% longer. For ten cells drawn at random across the films, r²SCAN in VASP (at 600 eV, with its own PAW datasets) gave gaps at Γ 1.2 to 2.7% narrower than our DFT code's, and pressures of 0.8 to 1.1 GPa, which our DFT code's stiffnesses turn into 0.8 to 1.2% more volume. With harder datasets, at 750 eV and Γ alone, one of them had −0.6 GPa.", "lab_check": "Against measured films, r²SCAN's densities of InGaZnO₄, In₂O₃ and Ga₂O₃ were 2.3% off and the peaks of six bond lengths 0.9% (root mean squares), within our bars of 5 and 2%. Ten measured gaps, of eight compositions from In:Ga:Zn 1:0:1 to Ga₂O₃, were compared with the nearest of ours. On average HSE06's were 21% too narrow, which misses our bar of 15%, r²SCAN's 56%, TASK's 25% and those of G₀W₀ on r²SCAN 6%, while HISS's were 8% too wide, DD-PBE0's 9% and DD-RSH-CAM's 34%. A measured gap is an extrapolated onset, which leaves out the tail states that set these. HSE06's changes with composition were off by 18% of the measured changes (0.14 eV), within our bar of 50%. With no bar set, for InGaZnO₄ and Ga₂O₃ the root of DD-PBE0's ε∞ was 3 to 5% under the refractive index at 620 to 980 nm, and that ε∞ with the ions' part was 1 and 10% over the static permittivity. The masses and edges weren't checked.", "cell": 1, "structure_in_r²SCAN": {"cube's_side_Å": 13.0269, "positions_Å": ["In 9.258 11.450 9.508", "In 10.211 3.194 6.403", "In 4.336 3.962 1.105", "In 7.274 11.589 12.171", "In 1.031 6.864 3.366", "In 6.586 2.172 6.204", "In 11.252 6.292 11.432", "In 2.634 10.224 3.580", "In 7.939 4.062 4.095", "In 12.354 10.019 2.205", "In 12.707 0.918 1.871", "In 11.061 8.885 7.933", "In 1.136 0.184 5.083", "In 11.264 5.735 8.195", "In 7.996 12.080 5.970", "In 4.034 4.822 7.604", "In 9.970 3.374 1.306", "In 0.998 10.011 6.611", "In 7.609 1.149 9.575", "In 0.177 3.900 11.027", "In 11.781 4.519 4.318", "In 3.442 4.334 11.080", "In 1.620 6.695 12.649", "In 9.786 1.130 4.014", "Ga 3.175 2.236 5.682", "Ga 9.923 0.045 0.565", "Ga 12.919 11.492 9.202", "Ga 3.415 7.697 5.584", "Ga 1.745 3.058 3.045", "Ga 6.609 6.234 1.955", "Ga 11.204 0.110 7.140", "Ga 11.516 10.591 11.892", "Ga 9.110 9.340 3.679", "Ga 8.837 2.774 11.720", "Ga 5.928 9.302 10.351", "Ga 9.751 6.550 2.836", "Ga 12.617 4.763 1.413", "Ga 3.598 7.692 9.464", "Ga 0.369 7.960 9.761", "Ga 12.550 0.584 11.708", "Ga 6.675 1.748 2.702", "Ga 4.507 1.925 8.686", "Ga 6.386 6.396 9.567", "Ga 1.464 6.306 7.172", "Ga 1.446 1.567 9.645", "Ga 0.582 3.345 7.140", "Ga 4.835 12.371 1.089", "Ga 4.747 9.708 7.127", "Ga 4.080 5.010 4.034", "Ga 7.551 11.890 2.552", "Ga 1.954 10.284 10.908", "Ga 2.935 12.116 8.550", "Ga 7.981 9.264 6.977", "Ga 9.553 8.769 0.216", "Ga 5.849 1.837 12.523", "Ga 1.913 11.972 0.852", "Ga 3.868 9.747 0.192", "Ga 4.627 12.302 5.599", "Ga 6.218 6.654 6.323", "Ga 8.218 4.028 8.935", "Zn 11.176 2.577 9.507", "Zn 9.127 8.328 10.266", "Zn 2.491 1.785 12.906", "Zn 11.185 11.180 5.154", "Zn 8.070 5.830 12.135", "Zn 4.840 7.011 12.364", "Zn 11.443 7.928 5.138", "Zn 9.012 6.345 5.972", "Zn 5.595 9.210 4.022", "Zn 3.863 7.381 2.222", "Zn 6.790 9.221 1.242", "Zn 6.167 11.877 8.512", "O 4.647 10.825 4.574", "O 7.447 10.082 3.007", "O 1.256 11.647 7.939", "O 3.637 5.491 12.867", "O 11.263 12.404 12.400", "O 4.273 11.605 7.382", "O 4.840 8.918 8.850", "O 5.877 5.761 7.926", "O 7.636 5.219 10.211", "O 9.513 7.636 4.366", "O 9.989 12.709 5.796", "O 5.877 7.910 2.385", "O 10.740 10.278 3.495", "O 0.770 0.558 0.051", "O 8.189 5.542 2.519", "O 1.074 1.355 3.335", "O 3.196 3.371 4.226", "O 11.013 1.795 7.755", "O 11.264 2.444 4.646", "O 11.214 11.897 8.574", "O 10.104 10.053 10.873", "O 0.075 10.679 10.919", "O 0.430 11.781 1.965", "O 11.255 9.630 0.410", "O 1.393 2.024 6.164", "O 8.542 2.327 5.527", "O 6.509 6.309 0.119", "O 6.000 2.583 1.213", "O 5.818 0.033 12.621", "O 1.864 2.547 11.167", "O 12.469 12.503 5.968", "O 8.732 10.103 5.479", "O 9.507 1.728 0.032", "O 4.529 2.693 6.863", "O 11.998 9.567 6.062", "O 12.302 4.926 12.607", "O 9.218 2.692 9.900", "O 8.168 12.850 3.939", "O 1.989 4.543 6.999", "O 0.902 8.975 3.001", "O 6.754 10.897 10.199", "O 12.043 2.899 1.440", "O 4.751 8.898 11.696", "O 2.878 0.965 8.660", "O 1.677 5.425 10.937", "O 10.705 7.166 6.793", "O 7.080 2.769 8.178", "O 7.759 7.499 7.012", "O 3.259 0.220 0.739", "O 5.344 5.024 2.646", "O 3.162 11.322 10.122", "O 2.448 3.126 1.370", "O 8.124 12.609 8.117", "O 12.164 4.371 6.596", "O 2.128 8.504 10.254", "O 3.317 0.478 5.195", "O 0.190 6.708 8.391", "O 2.244 10.545 12.664", "O 8.569 12.812 10.941", "O 0.400 2.880 8.900", "O 4.654 6.403 10.379", "O 9.788 4.839 4.891", "O 12.957 9.449 8.636", "O 4.322 5.877 5.638", "O 7.196 7.957 10.134", "O 10.756 0.310 2.223", "O 5.318 8.278 5.893", "O 7.963 9.580 12.806", "O 0.499 4.400 3.196", "O 10.844 5.148 2.194", "O 6.547 10.430 7.143", "O 6.183 2.724 4.189", "O 2.961 9.198 6.675", "O 3.204 8.026 0.556", "O 0.571 6.375 1.350", "O 12.947 7.586 11.492", "O 7.167 5.526 5.295", "O 11.890 2.196 11.253", "O 5.597 0.605 9.209", "O 9.176 9.641 8.360", "O 3.622 8.420 3.862", "O 11.492 4.678 9.970", "O 2.882 5.928 3.010", "O 9.530 7.274 12.100", "O 4.287 2.789 12.274", "O 8.542 2.477 2.692", "O 1.526 11.176 4.962", "O 3.355 10.943 1.811", "O 9.360 8.174 1.943", "O 8.433 12.078 0.931", "O 3.090 6.722 8.001", "O 12.112 6.612 4.019", "O 0.375 0.126 10.099", "O 4.122 3.592 9.300", "O 1.592 7.151 5.545", "O 5.537 10.661 0.564", "O 6.188 0.134 6.042", "O 7.083 2.367 11.318", "O 9.196 4.336 12.603", "O 10.772 7.427 9.570", "O 6.022 12.993 2.426", "O 9.431 4.673 7.731"], "greatest_shear_stress_from_being_held_cubic_GPa": 1.1}, "network_in_r²SCAN": {"percent_of_atoms_by_their_number_of_bonds": {"In": {"4": 4, "5": 46, "6": 50}, "Ga": {"4": 75, "5": 25}, "Zn": {"4": 42, "5": 50, "6": 8}, "O": {"2": 1, "3": 65, "4": 34}}, "bonds'_quartiles_Å": {"In–O": [2.097, 2.147, 2.211], "Ga–O": [1.838, 1.865, 1.904], "Zn–O": [1.965, 2.024, 2.112]}, "percent_of_linked_polyhedra_that_share": {"a corner": 81, "an edge": 18, "a face": 1}, "radius_of_a_cell's_widest_void_to_the_nuclei_Å": 2.5, "Bragg_strength": 0.19, "percent_of_crystal-like_atoms": 3, "mean_Bader_charges_e": {"In": 1.96, "Ga": 1.95, "Zn": 1.34, "O": -1.31}}, "edge_states_in_HSE06": {"highest_filled": {"atoms_that_it_is_spread_over": 7, "percent_on": {"In": 2, "Ga": 2, "Zn": 14, "O": 83}}, "lowest_empty": {"atoms_that_it_is_spread_over": 154, "percent_on": {"In": 22, "Ga": 19, "Zn": 7, "O": 52}}}, "values": {"gap, in eV": {"r²SCAN": 1.36, "TASK": 2.36, "HSE06": 2.52, "HISS": 3.45, "DD-PBE0": 3.54, "DD-RSH-CAM": 4.38, "G₀W₀ on r²SCAN": 3.1}, "valence edge against a reference at the O atoms, in eV": {"r²SCAN": -9.93, "TASK": -10.41, "HSE06": -10.79, "HISS": -11.79, "DD-PBE0": -11.44, "DD-RSH-CAM": -12.29}, "conduction edge against a reference at the O atoms, in eV": {"r²SCAN": -8.57, "TASK": -8.05, "HSE06": -8.27, "HISS": -8.34, "DD-PBE0": -7.9, "DD-RSH-CAM": -7.91}, "electron's effective mass, in m₀": {"r²SCAN": 0.247, "TASK": 0.3, "HSE06": 0.267}, "optical permittivity ε∞": {"r²SCAN": 3.88, "DD-PBE0": 3.52}, "ions' part of the static permittivity": {"r²SCAN": 7.9}, "density, in g/cm³": {"r²SCAN": 5.77}, "mean In–O bond, in Å": {"r²SCAN": 2.17}, "mean Ga–O bond, in Å": {"r²SCAN": 1.882}, "mean Zn–O bond, in Å": {"r²SCAN": 2.052}, "mean number of bonds of In": {"r²SCAN": 5.46}, "mean number of bonds of Ga": {"r²SCAN": 4.25}, "mean number of bonds of Zn": {"r²SCAN": 4.67}, "mean number of bonds of O": {"r²SCAN": 3.33}}, "ageing_in_r²SCAN": {"trials": 378, "of_which_lowered_the_cell": 0, "lower_forms_taken": 0, "each_cell's_fall_in_energy_eV": [0.0], "like_trials_afterwards_at_random_sites": 24, "falls_of_over_0.04_eV_in_those": []}, "note_on_the_runs": "A run of the ageing, or of its test, holds dozens to hundreds of relaxations, of which only the longest gives the steps and atoms below. A figure in a warning there is one run's.", "run_times": ["anneals by molecular dynamics, and relaxations with a learned potential, and not DFT, 7 runs (174 atoms): 126 to 1,108 s each on one shared H100.", "r²SCAN relaxation of the atoms and the volume, in our DFT code (174 atoms): 35 s on 16 vCPUs (AMD EPYC).", "r²SCAN relaxations that age the cell, in our DFT code, 2 runs (173 atoms): 336 to 1,214 s each on one H200.", "permittivities by perturbation theory, in r²SCAN and then DD-PBE0, in our DFT code (174 atoms): 188 s on one H200.", "single points in r²SCAN, TASK, HSE06, HISS, DD-PBE0, DD-RSH-CAM, with the search for lower states, in our DFT code (174 atoms): 191 s on one H200.", "G₀W₀ on r²SCAN, in our DFT code (174 atoms): 50 s on one H200.", "effective masses by perturbation theory, in r²SCAN, TASK and HSE06, in our DFT code (174 atoms): 26 s on one H200.", "r²SCAN relaxations that test the cell's ageing, in our DFT code (173 atoms): 105 s on one H200."]}